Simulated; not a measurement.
{"formula": "HfNiRh4Zn2", "space_group": "P4/mmm", "property": "relaxed structure and formation energy", "method": {"name": "r²SCAN", "program": "dft", "known_error": "On magnetic metals in our tests, it missed measured formation enthalpies by 0.08 eV per atom and volumes by 2% on average. Its competing phases and elements may have used any of our builds. Put on one zero, their energies agreed within 0.13 meV per atom in nine of ten, but about one magnetic run in fifty ended in another state."}, "notes": ["A learned potential took the relaxation's first steps, and DFT finished it. No distortion of lower symmetry was looked for, except any that an order of spins or orbitals brings, so the crystal may be unstable against one.", "The values with spin–orbit coupling rest on a further run, with no atom moved and the spins started along c. All the others leave it out.", "The hull is built from a list of measured and predicted phases of these elements, in the same method. Most of those were relaxed by a learned potential and then loosely by DFT, which in a few left the potential's cell as it was.", "In our tests the cohesive energies of 22 transition metals missed by 0.4 eV per atom on average, and a compound carries its elements' errors in proportion.", "The states at the Fermi level are averaged over about 0.1 eV.", "A label such as Zn1 counts that element's sites, in the structure's order.", "The formation energy is relative to hcp Hf, ferromagnetic fcc Ni, fcc Rh and hcp Zn.", "Our list of phases has no other structure of this formula, so none was compared.", "r²SCAN can give a metal moments that are too large, or that the real one lacks, and can choose the wrong order."], "structure": {"cell": {"a": 4.285, "c": 6.092}, "sites": [["Hf", "1a", 0, 0, 0], ["Ni", "1d", 0.5, 0.5, 0.5], ["Rh", "4i", 0, 0.5, 0.2641], ["Zn", "1b", 0, 0, 0.5], ["Zn", "1c", 0.5, 0.5, 0]], "relaxed_in": "r²SCAN", "before_relaxation": {"source": "a calculated one from the Open Quantum Materials Database", "space_group": "P4/mmm", "cell": {"a": 4.34, "c": 6.1}, "sites": [["Hf", "1a", 0, 0, 0], ["Ni", "1d", 0.5, 0.5, 0.5], ["Rh", "4i", 0, 0.5, 0.2628], ["Zn", "1b", 0, 0, 0.5], ["Zn", "1c", 0.5, 0.5, 0]]}}, "values": {"formation_energy_eV_per_atom": -0.559, "energy_above_hull_meV_per_atom": 46, "cohesive_energy_eV_per_atom": 5.02, "band_gap_eV": 0.0, "states_at_fermi_level_per_eV_per_atom": 0.18, "unenhanced_sommerfeld_coefficient_mJ_per_K2_per_mol_of_atoms": 0.43, "density_g_per_cm3": 11.57, "volume_Å3_per_atom": 13.98, "magnetic_order": "ferromagnetic", "kind_of_order_is_decided_in_this_method": true, "net_moment_μB_per_formula_unit": 2.21, "formation_energy_with_spin_orbit_eV_per_atom": -0.559, "band_gap_with_spin_orbit_eV": 0.0, "states_at_fermi_level_with_spin_orbit_per_eV_per_atom": 0.2, "dimensions_of_bonding": 3, "is_polar": false, "nearest_neighbours_Å": {"Ni–Rh": 2.58, "Rh–Zn": 2.58, "Hf–Rh": 2.68}, "neighbours": {"Hf": "8 Rh at 2.68 Å and 6 Zn (4 at 3.03 and 2 at 3.05 Å)", "Ni": "8 Rh at 2.58 Å and 6 Zn (4 at 3.03 and 2 at 3.05 Å)", "Rh": "2 Ni at 2.58 Å, 4 Zn (2 at 2.58 and 2 at 2.68 Å), 2 Hf at 2.68 Å and 5 Rh (1 at 2.87 and 4 at 3.03 Å)", "Zn1": "8 Rh at 2.58 Å, 4 Ni at 3.03 Å and 2 Hf at 3.05 Å", "Zn2": "8 Rh at 2.68 Å, 4 Hf at 3.03 Å and 2 Ni at 3.05 Å"}, "lowest_mixture_of_other_formulas": [{"formula": "HfRh6Zn5", "space_group": "Cmmm", "share_of_atoms": 0.375, "formation_energy_eV_per_atom": -0.622, "structure_is_from": "Alexandria"}, {"formula": "HfRh3", "space_group": "Pm-3m", "share_of_atoms": 0.25, "formation_energy_eV_per_atom": -0.779, "structure_is_from": "the Materials Project"}, {"formula": "HfRh4Zn3", "space_group": "P4/mmm", "share_of_atoms": 0.25, "formation_energy_eV_per_atom": -0.709, "structure_is_from": "OQMD"}, {"formula": "Ni", "share_of_atoms": 0.125}], "energy_above_that_mixture_meV_per_atom": 46}, "notes_on_the_results": {"notes": ["Its electrons could fill whole bands, but these overlap the next by at least 1.23 eV."]}, "run_times": {"relaxation_and_ground_state": ["The learned potential PET-OMat, first guess at the structure, which DFT may not use (8 atoms): 13 s on 4 vCPUs (Intel Xeon).", "r²SCAN single point, 11 runs: from 8 s (8 atoms, 96 k-points, spin-polarised) to 34 s (16 atoms, 200 k-points, spin-polarised, light settings) on 4 vCPUs, summing to 3.2 min.", "r²SCAN single point, 4 runs (spin-polarised): from 13 s (16 atoms, 250 k-points, light settings) to 60 s (16 atoms, 256 k-points, light settings) on 16 vCPUs, summing to 1.9 min.", "r²SCAN relaxation (8 atoms, 360 k-points, spin-polarised, 4 steps): 10 s on 16 vCPUs (AMD EPYC).", "r²SCAN single point with band energies (8 atoms, 768 k-points, bands at 193 k-points, spin-polarised): 13 s on 16 vCPUs (AMD EPYC).", "r²SCAN single point with density of states (8 atoms, 245 k-points, 1,960-point k-mesh for the density of states, spin-polarised): 11 s on 16 vCPUs (Intel Xeon).", "r²SCAN+SOC single point with density of states (8 atoms, 245 k-points, 1,960-point k-mesh for the density of states): 24 s on 16 vCPUs (AMD EPYC).", "Together these used 59 vCPU-minutes."]}}